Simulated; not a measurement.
{"formula": "CaO2", "space_group": "Immm", "property": "orbital make-up of the electronic states", "method": {"name": "r²SCAN, with Löwdin's projections of the states", "program": "our DFT code", "known_error": "In our tests on 61 crystals, our DFT code and VASP agreed within 0.05 eV on a centre and 1 point on a share nine times in ten, but another choice of orbitals often changes a share by 10 to 60% of itself, and typically moves a centre by 0.1 eV, or by 0.3 for an early metal's d and 0.7 for a metal's p."}, "notes": ["Our DFT code projects the states on free atoms' orbitals, made orthogonal by Löwdin's method, and our own script averages over energy, so counts and shares are approximate.", "A shell's centre is the mean energy of the middle 80% of its filled states, over all its element's atoms, and its marks are the means around their 10% and 90% points. Its count includes its share of the bonds, so a formally empty shell has one too.", "What a shell has below the lowest energy that is counted, as in the 2s bands of N, O and F, is left out, so its count can be short.", "Energies are from the valence-band top, and states are counted down to −12 eV. A shell may have gaps between its marks, so its centre is a mean and needn't be a level. Weight in a distant band can pull a mark far out, and the centre too.", "The shares of the highest filled and the lowest empty state are means over any states that are degenerate with them. Those within 0.3 eV can differ, since a flatter band nearby can outweigh that state.", "The rest of the states lies in shells that aren't named, such as most elements' outer s, or in no orbital, as between the atoms. Most metals' empty p shells aren't projected on, so their neighbours' counts and shares take in part of that weight.", "The empty d shell of Ca is projected on for the shares, and not for the counts.", "The d shell of Ca is wide enough to take in part of the neighbours' states, so its weight in the filled states can be too high.", "The remaining notes are on the crystal's structure and ground state.", "The gap in r²SCAN is typically 20 to 30% too narrow, by our tests."], "values": {"filled_shells": {"O 2p": {"electrons_per_atom": 4.7, "centre_eV": -3.39, "lower_mark_eV": -5.8, "upper_mark_eV": -0.7}}, "shares_within_0.3_eV_of_the_valence_band_top_percent": {"O 2p": 97, "Ca 3d": 3, "the rest": 1}, "shares_within_0.3_eV_of_the_conduction_band_bottom_percent": {"O 2p": 53, "Ca 3d": 26, "the rest": 21}, "shares_of_the_highest_filled_state_percent": {"O 2p": 99, "the rest": 1}, "shares_of_the_lowest_empty_state_percent": {"O 2p": 49, "Ca 3d": 27, "the rest": 24}}, "structure": {"cell": {"a": 3.995, "b": 4.177, "c": 4.564}, "sites": [["Ca", "2a", 0, 0, 0], ["O", "4h", 0, 0.1785, 0.5]], "relaxed_in": "r²SCAN", "starting_structure": "a calculated one from the Alexandria database"}, "ground_state": {"method": "r²SCAN", "program": "our DFT code", "energy_above_hull_meV_per_atom": 21, "magnetic_order": "none"}, "notes_on_the_results": {"notes": ["The remaining notes are on the crystal's structure and ground state.", "The crystal lies 21 meV per atom above another structure of this formula, one from OQMD in space group C2/c."]}, "run_times": {"this_property": ["Our DFT code, r²SCAN single point with density of states, 2 runs (3 atoms, 9×9×9 k-mesh, 19×19×19 k-mesh for the density of states): 11 s each on 4 vCPUs (AMD EPYC).", "Of these, the runs added for the analysis of the shells (methods run: r²SCAN) used 44 vCPU-seconds.", "Of these, the runs added for the analysis of the band edges (methods run: r²SCAN) used 44 vCPU-seconds.", "A calculation may also rest on runs that weren't added for it."]}}